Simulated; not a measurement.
{"formula": "RbIO4", "space_group": "I4_1/a", "property": "point defect", "of": {"defect": "Ba on Rb's site"}, "method": {"name": "r²SCAN supercell at one k-point, searched from several starting structures in PBEsol, relaxed in VASP, given its energies by single points in our DFT code, corrected for its size, and set against HSE06's band edges", "program": "VASP 6.6.1 for the supercells' structures, with our DFT code for their energies, our DFT code for the band edges and the permittivity, and pydefect 0.10.1 for the correction", "known_error": "Twenty donors' levels were 0.15 eV from measured ones on average, but the seven deeper than 0.1 eV were 0.4 off and the worst 1.4; formation energies were 0.5 eV off for Schottky and Frenkel pairs, nearly all in halides, and a like calculation of neutral oxygen vacancies was 0.8 eV off. All those tests but the oxygen vacancies' had VASP's energies for the supercells, and not our DFT code's. The cells weren't relaxed again in our DFT code, which would usually change the energies only slightly."}, "notes": ["Charges from +1 to −1 were calculated, in a supercell of 60 atoms whose images lie 11.4 Å apart. There, at one mean-value k-point, away from Γ, VASP relaxed ten defect structures with PBEsol, and then, with r²SCAN, the best at each charge that the defect held. A relaxation stops, often at its first step in the second functional, once it is predicted to gain under 4 meV more in the first or 8 meV in the second, and that gain is counted. One that runs out of steps may have up to 50 meV left. The size correction (after Kumagai and Oba) uses a static permittivity of 4.9 to 5.6 by axis.", "The remaining notes are on the crystal's structure and ground state.", "The gap in r²SCAN is typically 20 to 30% too narrow, by our tests."], "caution": "Some of these results are doubtful; see the notes after them.", "values": {"host_band_gap_eV": 4.57, "stable_charges": [1, 0], "further_charges_may_be_stable": true, "transition_levels": [{"charges": "+1/0", "above_valence_band_eV": null, "below_conduction_band_eV": null}], "formation_energy_with_fermi_level_at_valence_band_top_eV": {"+1": -2.85, "0": null}, "formation_energy_with_fermi_level_in_mid_gap_eV": -0.57, "growth_for_these_energies": {"chemical_potentials_from_elements_at_0_K_eV": {"Ba": -7.27, "Rb": -3.54}, "in_equilibrium_with": ["the phases into which the crystal would decompose, in its place", "solid RbIO₃ from the Materials Project", "solid Ba₅I₂O₁₂ from the Materials Project", "solid Ba(IO₃)₂ from the Materials Project"]}, "unpaired_electrons": {"+1": 0, "0": 1}}, "structure": {"origin_choice": 2, "cell": {"a": 5.954, "c": 12.894}, "sites": [["Rb", "4a", 0, 0.25, 0.125], ["I", "4b", 0, 0.25, 0.625], ["O", "16f", 0.1263, 0.0386, 0.7027]], "relaxed_in": "r²SCAN", "starting_structure": "a measured one from the Crystallography Open Database"}, "ground_state": {"method": "r²SCAN", "program": "our DFT code", "energy_above_hull_meV_per_atom": 93, "magnetic_order": "none"}, "notes_on_the_results": {"notes": ["Aligned by the mean electrostatic potential, HSE06's valence-band top lies 0.85 eV below r²SCAN's, and its conduction-band bottom 0.45 eV above r²SCAN's, whose gap is 3.27 eV with the supercell's settings. These values leave out spin–orbit coupling, which hardly changes the ground state's gap. Unless it is said below, a deep level stays put while those edges move, so its depth changes by that edge's shift.", "The formation energies and levels are from single points in our DFT code with r²SCAN, at the same k-point, on the structures that VASP relaxed: the perfect cell's and the defect's at a charge of +1, and also as the trapped electron distorts it. The elements' energies are our DFT code's too, as the chemical potentials are. The structures, the spins, the orbitals that decide which states count and the relaxation that follows a capture are VASP's. So are r²SCAN's own gap and band edges above.", "It isn't known whether the defect can turn negative.", "At a charge of +1, it has 8 O at 2.77 to 2.83 Å, where Rb had 8 O at 2.91 to 2.98 Å. At a charge of 0 the defect has the localised electron. 28% of its orbital is on one O, with 45% in all on three more O and 21% on one I nearby. The first O's bond to I, of 1.77 Å, lengthens by 0.10 Å, and its 2 bonds to Rb, of 2.89 to 3.04 Å, shorten by between 0.03 and 0.28 Å. The O moves 0.34 Å relative to those neighbours.", "By these energies the crystal can't form from I₂ and O₂ at 1000 K and 1 bar (−1.06 eV for I and −1.10 eV for O), so, of the growths that its competing phases allow, the one that needs the least of those gases is taken, whether or not it is the best. These energies put the crystal 88 meV per atom above its competing phases of other formulas, so it is taken as level with them, which narrows the chemical potentials' range or fixes them.", "The following capture's numbers are only for information, and aren't settled, since the energy of one of its two charges isn't. At a charge of 0 the defect can capture a hole from the valence-band top, which frees 3.18 eV. The atoms then move, by 4.6 amu^½ Å in mass-weighted distance, and give 1.45 eV to phonons, so the emission peaks at 1.73 eV. Of that relaxation, 0.27 eV is the correction for the cell's size, mostly for the ions' polarisation beyond it. The motion and its forces are only those within the cell. By the forces that set off that motion, the phonons' mean energy is 55 meV, and so the Huang–Rhys factor is 26. That makes the band 0.66 eV wide at half its height in the cold, and 0.75 eV at 300 K. The two states' parabolas cross 0.52 eV up, which is the classical barrier to capture without light. Any error in HSE06's gap passes into these energies.", "At a charge of −1 the extra electrons spread widely from each of the search's usual starting structures that settled in PBEsol, whose conduction band lies too low. So four distorted starting structures were relaxed again at a k-point where that band lies 0.33 eV higher. None gave a settled structure with those electrons localised in the gap. A DX centre isn't ruled out.", "At a charge of 0 the electron is loosely trapped. In our tests such ones came out up to 1.1 eV deeper than in HSE06, so that charge's energy and levels aren't settled.", "These numbers aren't settled, and are only for information. With the Fermi level at the valence-band top, the formation energy came out at 0.33 eV at a charge of 0. A localised carrier's energy is from an orbital of the distorted cell without it, and moves with its band edge from r²SCAN to HSE06. Counted from the valence-band top, the runs put the level (+1/0) at 3.18 eV.", "With the Fermi level less than 2.85 eV above the valence-band top its energy is below zero, so it would form until it had pushed the Fermi level back. No growth is in equilibrium with so unstable a crystal. Its own atoms' chemical potentials are on average 0.09 eV higher than those that are used, and one element's may be many times that, which would shift the formation energies, but not the levels.", "Only the nearest neighbours are listed, so longer bonds may be left out. HSE06 often makes so wide a gap too narrow, by a few tenths of an eV or, in the widest, by over 2 eV, so levels may lie further from one edge or both than is given, and one just inside the true gap may be missed. The edges' error also passes into the formation energies of charged states, and of those with a shallow or localised carrier."]}, "run_times": {"this_property": ["Our DFT code, r²SCAN single point (12 atoms, 36 k-points): 10 s on 4 vCPUs (Intel Xeon).", "Our DFT code, HSE06 single point with band energies (12 atoms, 32 k-points, bands at 1 k-point): 41 s on 16 vCPUs (Intel Xeon).", "Our DFT code, r²SCAN single point with band energies (12 atoms, 75 k-points, bands at 4 k-points): 18 s on 4 vCPUs (Intel Xeon).", "Our DFT code, r²SCAN DFPT Γ-point phonons, permittivity and Born charges with their ground state (12 atoms, 36 k-points, further k-points of its own for the field's response): 31 s on 16 vCPUs (Intel Xeon).", "pydefect, finite-size charge corrections, 14 runs: 2 to 3 s each on 4 vCPUs, summing to 31 s.", "Our DFT code, r²SCAN single point, 3 runs (60 atoms, 1 k-point): from 21 s to 62 s (both of those: charged cell) on 4 vCPUs (Intel Xeon), summing to 2.3 min.", "Our DFT code, r²SCAN single point with band energies (12 atoms, 75 k-points, bands at 15 k-points): 10 s on 4 vCPUs (Intel Xeon).", "Its runs, timed or not, include those on the perfect crystal, and any on an element, but not those behind its hull of competing phases."]}}